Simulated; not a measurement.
{"formula": "Ti2NiRh2", "space_group": "Cmc2_1", "property": "orbital make-up of the electronic states", "method": {"name": "r²SCAN, with Löwdin's projections of the states", "program": "our DFT code", "known_error": "In our tests on 61 crystals, our DFT code and VASP agreed within 0.05 eV on a centre and 1 point on a share nine times in ten, but another choice of orbitals often changes a share by 10 to 60% of itself, and typically moves a centre by 0.1 eV, or by 0.3 for an early metal's d and 0.7 for a metal's p."}, "notes": ["Our DFT code projects the states on free atoms' orbitals, made orthogonal by Löwdin's method, and our own script averages over energy, so counts and shares are approximate.", "A shell's centre is the mean energy of the middle 80% of its filled states, over all its element's atoms, and its marks are the means around their 10% and 90% points. Its count includes its share of the bonds, so a formally empty shell has one too.", "Energies are from the Fermi level, and states are counted down to −12 eV, or −17 for Ti 3d. A shell may have gaps between its marks, so its centre is a mean and needn't be a level. Weight in a distant band can pull a mark far out, and the centre too.", "Densities of states are of both spins, and are converged to about 5%, except beside narrow peaks and in dips. Those at the Fermi level are averaged over about 0.1 eV, so beside a steep edge they take in its tail.", "The rest of the states lies in shells that aren't named, such as most elements' outer s, or in no orbital, as between the atoms. Most metals' empty p shells aren't projected on, so their neighbours' counts and shares take in part of that weight."], "values": {"filled_shells": {"Ti 3d": {"electrons_per_atom": 2.8, "centre_eV": -2.65, "lower_mark_eV": -4.7, "upper_mark_eV": -0.5}, "Ni 3d": {"electrons_per_atom": 8.8, "centre_eV": -2.17, "lower_mark_eV": -3.7, "upper_mark_eV": -1.2}, "Rh 4d": {"electrons_per_atom": 8.3, "centre_eV": -3.35, "lower_mark_eV": -4.9, "upper_mark_eV": -1.4}}, "states_at_the_fermi_level_per_eV_per_atom": 0.55, "mean_states_per_eV_per_atom_in_ranges_from_the_fermi_level": {"−1.5 to 0 eV": 0.74, "−0.3 to 0 eV": 0.49, "0 to 0.3 eV": 0.78, "0 to 1.5 eV": 1.11}, "shares_at_the_fermi_level_percent": {"Ti 3d": 51, "Rh 4d": 19, "Ni 3d": 13, "the rest": 17}, "states_at_the_fermi_level_per_eV_per_atom_of_its_element": {"Ti 3d": 0.7, "Ni 3d": 0.34, "Rh 4d": 0.27}}, "structure": {"cell": {"a": 4.146, "b": 13.095, "c": 5.179}, "sites": [["Ti", "4a", 0, 0.0796, 0], ["Ti", "4a", 0, 0.293, 0.1834], ["Ni", "4a", 0, 0.1143, 0.4863], ["Rh", "4a", 0, 0.3163, 0.6742], ["Rh", "4a", 0, 0.4816, 0.2771]], "relaxed_in": "r²SCAN", "starting_structure": "a calculated one from the Alexandria database"}, "ground_state": {"method": "r²SCAN", "program": "our DFT code", "energy_above_hull_meV_per_atom": 114, "magnetic_order": "none"}, "notes_on_the_results": {"notes": ["Within 1.5 eV of the Fermi level the density of states, per eV and atom and averaged over about 0.1 eV, is highest (1.65) at +1.35 eV. Within 1.5 eV of the Fermi level it is lowest (0.44) at −0.30 eV."]}, "run_times": {"this_property": ["Our DFT code, r²SCAN single point with density of states (10 atoms, 567 k-points, 3,757-point k-mesh for the density of states): 2.4 min on 16 vCPUs (Intel Xeon)."]}}